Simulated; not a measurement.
{"title": "Co-reactant's ligand exchange, on amorphous SiO₂ with 4.1 OH per nm²: first SiMe(OMe)₃ binds at O–H and loses OMe as MeOH; and in this step H₂O replaces the grafted group's OMe with OH, releasing MeOH", "sort": "co-reactant's ligand exchange", "process": "Steps of this sort occur in a co-reactant's half-cycle of atomic layer deposition. These molecules and this surface are one of many combinations that were calculated for comparison, and need not be a working process.", "equation": "O–SiMe(OMe)₂* + H₂O → O–SiMe(OH)(OMe)* + MeOH", "notation": "A star marks what is bound to the surface. The atoms before a grafted atom count the surface's hydrogens that its ligands have taken, and it may be bonded to more. Me is methyl and OMe is methoxo.", "surface": "amorphous SiO₂ with 4.1 OH per nm², carrying the product of O–H* + SiMe(OMe)₃ → O–SiMe(OMe)₂* + MeOH. Its Si atom is bonded to one O of the face's own", "molecules": ["SiMe(OMe)₃, trimethoxy(methyl)silane", "H₂O, water", "MeOH, methanol"], "series": [{"series": "on several surfaces: first SiMe(OMe)₃ binds at X–H and loses OMe as MeOH; and in this step H₂O replaces the grafted group's OMe with OH, releasing MeOH", "what_changes": "the surface", "here": "amorphous SiO₂ with 4.1 OH per nm²"}, {"series": "on amorphous SiO₂ with 4.1 OH per nm²: first SiMeL₃ binds at O–H and loses L as HL; and in this step H₂O replaces the grafted group's L with OH, releasing HL", "what_changes": "the ligand L", "here": "OMe"}, {"series": "on amorphous SiO₂ with 4.1 OH per nm²: first a precursor of Si binds at O–H and loses OMe as MeOH; and in this step H₂O replaces the grafted group's OMe with OH, releasing MeOH", "what_changes": "the rest of the precursor", "here": "SiMe(OMe)₃"}], "method": {"slab": "The slab was cut from a glass that the learned potential PET-MAD-S 1.6 quenched from the melt, and that r²SCAN+rVV10 relaxed to zero stress. Its lower part is held, and the cut bonds there are capped with H or OH. That potential chose which silanols to condense, and annealed the top, and r²SCAN+rVV10 then chose among several forms. This is one patch of 1.5 nm² of one glass, whose sites differ from each other and from other patches'. It has strained small rings, and hollows about 5 Å deep. For this record DFT relaxed all but the 34 held atoms of the slab's 115 (Si₃₀C₃H₂₀O₆₂), in a periodic cell of 12.05 by 12.04 Å at 91° (1.45 nm²) that is 27.5 Å high.", "dft": "Plane-wave PAW DFT in our DFT code, with a cutoff of 540 eV (around which the plane waves fade out), the Γ point alone, Gaussian smearing of 0.01 eV and a dipole correction. Each gas is one molecule in a box, at the same cutoff. Structures were converged on r²SCAN+rVV10's own forces, to 0.03 eV/Å unless a doubt says otherwise, by our optimiser, in which a learned potential only chooses the next point. Each energy is then a single point with a search for lower electronic states, magnetic ones included. The values in HSE06-D3(BJ), rev-vdW-DF2, RPBE and ωB97M-V are such single points on r²SCAN+rVV10's structures, and not those methods' own minima or saddles. RPBE has no dispersion term, so can put a state that dispersion binds, as it does a large adsorbed molecule, far too high.", "search": "Paths were searched with the potential PET-MAD (PET-MAD-S 1.6, learned from r²SCAN without spin), with D3(BJ) added. From 3 choices of reacting atoms it relaxed 204 poses with the bonds half made, tried to climb from 32 of them to saddles, and drove the bonds from 20 other starts, and found 51 paths, repeats included. The choices were of these sorts: at the grafted Si, with the molecule's hydrogen going straight to the OMe; at the grafted Si, with the molecule's proton passed on by an OH bonded to one Si. A second learned potential made 170 further searches for saddles and relaxed 200 poses of the adsorbed gas. 6 of the lowest paths were then tried in DFT. The record gives one that runs downhill from the gas if there is one, and otherwise the lowest, preferring those without side reactions. Each saddle has a negative curvature in DFT, and was followed down on both sides. A lower path, or another reaction altogether, may exist. Any barrier between the gas and the path's start wasn't searched for in DFT.", "clusters": "A value “on a cluster” is the slab's in ωB97M-V, plus the named method's less ωB97M-V's on C2H14O5Si2, which is cut from each structure around the reacting atoms, with H on its 5 cut bonds. A gas is its own cluster. Those runs are our DFT code's, all-electron and scalar-relativistic, with the functionals in x2c-TZVPPall with added diffuse functions, and with no counterpoise correction. CCSD(T) is on restricted Hartree–Fock orbitals, with a frozen core and frozen natural orbitals, in x2c-TZVPPall, and MP2 adds the step to x2c-QZVPPall with diffuse functions, without extrapolating. Whatever the cluster leaves out, such as most of a molecule's binding by dispersion, stays the hybrid's. As a test of the cut, the change from r²SCAN+rVV10 to ωB97M-V in the barrier differs by 0.06 eV between cluster and slab, or 5% of that value.", "zero_point_terms": "They are harmonic, from the vibrations of 18 atoms at and around the reacting bonds, with all the others held. Each is for r²SCAN+rVV10's own states, and needn't suit a method whose value is between others.", "warnings": "The optimiser's points go through the program's interface for dynamics, which can warn of a trajectory's energy whenever the search jumps to an unrelated structure. A real change of electronic state at a given structure shows against its single point, and is then listed as a doubt."}, "known_errors": ["This sort of step missed our check against measurements. Against 4 measured apparent activation energies, of silanes with silica's OH and of water with Al–CH₃, with zero-point terms added, r²SCAN+rVV10 was off by 0.27 eV on average (31% of their mean size), and too low in 2. On the same structures the error was 0.26 eV (30%) in HSE06-D3(BJ), 0.28 eV (33%) in rev-vdW-DF2, 0.48 eV (56%) in RPBE. Of 5 differences over 0.3 eV between those cases, r²SCAN+rVV10 had the right sign in 3, and was off by 0.45 eV (55%) on average. One reference was measured in supercritical CO₂, and one is our slope through two measured rates. No barrier of a metal precursor, or on a nitride, was checked. As a rough test of energies, one molecule's ligand exchanges in r²SCAN+rVV10 released this share of a whole cycle's measured heat, which includes the film's condensation: 72% for Al₂O₃.", "In 97 random steps of this kind, searched with one potential, a second search with twice the tries found a path more than 0.1 eV lower, or one with no barrier, in 16, where barriers averaged 0.9 eV. Three slower ones hadn't ended, and neither search can find a mechanism that wasn't among its routes.", "On our structures, mostly of non-metals, VASP's single points repeated 133 of r²SCAN+rVV10's barriers to 0.008 eV on average (1% of their mean size), and 159 reaction energies to 0.012 eV (1%). A finer k-mesh moved such values by under 0.01 eV on average (under 1%), and by 0.17 eV at most.", "Energies are electronic ones, extrapolated to no smearing, with no zero-point, thermal or entropy terms and no spin–orbit coupling. They hold for this slab and coverage, and the slab's size wasn't varied for this case."], "reacting_bonds": {"site_and_mechanism": "at the grafted Si, with the molecule's proton passed on by an OH bonded to one Si", "bonds_to_form": ["Si101–O116", "H117–O99", "H100–O112"], "bonds_to_break": ["O116–H117", "O99–H100", "Si101–O112"]}, "outcome": "One saddle was found on the path.", "values": [{"quantity": "barrier", "definition": "The energy of the saddle less that of the adsorbed complex. The path itself starts 0.11 eV above the latter, and no barrier between those two was calculated.", "eV": {"r²SCAN+rVV10": 1.07, "CCSD(T) on a cluster": 1.22, "HSE06-D3(BJ)": 1.16, "rev-vdW-DF2": 1.11, "RPBE": 1.33, "ωB97M-V": 1.18}, "agreement": "The slab's 4 methods with dispersion span 0.11 eV, or 10% of r²SCAN+rVV10's value.", "zero_point_term_to_add_eV": {"r²SCAN+rVV10": -0.05}}, {"quantity": "saddle's energy from the gas", "definition": "The energy of the saddle less that of the reactants apart. It's negative where the saddle lies below the gas's level.", "eV": {"r²SCAN+rVV10": 0.52, "CCSD(T) on a cluster": 0.75, "HSE06-D3(BJ)": 0.66, "rev-vdW-DF2": 0.63, "RPBE": 1.25, "ωB97M-V": 0.71}, "agreement": "The slab's 4 methods with dispersion agree on the sign, and span 0.19 eV, or 37% of r²SCAN+rVV10's value. RPBE, without dispersion, has the same sign as r²SCAN+rVV10.", "zero_point_term_to_add_eV": {"r²SCAN+rVV10": 0.05}}, {"quantity": "reverse barrier", "definition": "The energy of the saddle less that of the path's end.", "eV": {"r²SCAN+rVV10": 0.8, "CCSD(T) on a cluster": 0.95, "HSE06-D3(BJ)": 0.9, "rev-vdW-DF2": 0.8, "RPBE": 1.1, "ωB97M-V": 0.92}, "agreement": "The slab's 4 methods with dispersion span 0.12 eV, or 15% of r²SCAN+rVV10's value.", "zero_point_term_to_add_eV": {"r²SCAN+rVV10": -0.06}}, {"quantity": "adsorption energy", "definition": "The energy of the adsorbed complex less that of the reactants apart. It's negative where the gas binds, before it reacts. Only places near the reacting sites were searched.", "eV": {"r²SCAN+rVV10": -0.55, "CCSD(T) on a cluster": -0.47, "HSE06-D3(BJ)": -0.5, "rev-vdW-DF2": -0.48, "RPBE": -0.08, "ωB97M-V": -0.47}, "agreement": "The slab's 4 methods with dispersion agree on the sign, and span 0.08 eV, or 15% of r²SCAN+rVV10's value. RPBE, without dispersion, has the same sign as r²SCAN+rVV10.", "zero_point_term_to_add_eV": {"r²SCAN+rVV10": 0.1}}, {"quantity": "reaction energy", "definition": "The energy of the products apart less that of the reactants apart. It's negative where the step releases energy. The surface after was relaxed from this path's end, and may not be in its lowest form.", "eV": {"r²SCAN+rVV10": 0.19, "CCSD(T) on a cluster": 0.24, "HSE06-D3(BJ)": 0.2, "rev-vdW-DF2": 0.24, "RPBE": 0.12, "ωB97M-V": 0.23}, "agreement": "The slab's 4 methods with dispersion agree on the sign, and span 0.05 eV, or 26% of r²SCAN+rVV10's value. RPBE, without dispersion, has the same sign as r²SCAN+rVV10.", "zero_point_term_to_add_eV": {"r²SCAN+rVV10": 0.05}}, {"quantity": "reaction energy to the lowest product found", "definition": "The same equation's energy, to the lowest product of a separate search over sites and conformers, which a learned potential proposed and DFT relaxed. No path to that product was calculated. This case's series take this value. Its route or site, before it relaxed: at the grafted Si, with the molecule's hydrogen going straight to the OMe. In it Si101 is bonded to O116, O92, O107 and C102; O116 is bonded to H118 and Si101.", "eV": {"r²SCAN+rVV10": -0.08, "HSE06-D3(BJ)": -0.02, "rev-vdW-DF2": -0.03, "RPBE": -0.11, "ωB97M-V": -0.03}, "agreement": "The slab's 4 methods with dispersion agree on the sign, and span 0.06 eV. RPBE, without dispersion, has the same sign as r²SCAN+rVV10."}, {"quantity": "reaction energy before anything leaves", "definition": "The energy of the path's end less that of the reactants apart.", "eV": {"r²SCAN+rVV10": -0.27, "CCSD(T) on a cluster": -0.2, "HSE06-D3(BJ)": -0.23, "rev-vdW-DF2": -0.17, "RPBE": 0.14, "ωB97M-V": -0.21}, "agreement": "The slab's 4 methods with dispersion agree on the sign, and span 0.10 eV, or 37% of r²SCAN+rVV10's value. RPBE, without dispersion, has the opposite sign to r²SCAN+rVV10.", "zero_point_term_to_add_eV": {"r²SCAN+rVV10": 0.11}}, {"quantity": "desorption energy of what leaves", "definition": "The energy of the products apart less that of the path's end. It includes the surface's relaxation afterwards, and no barrier to it was searched for.", "eV": {"r²SCAN+rVV10": 0.46, "CCSD(T) on a cluster": 0.44, "HSE06-D3(BJ)": 0.44, "rev-vdW-DF2": 0.41, "RPBE": -0.02, "ωB97M-V": 0.45}, "agreement": "The slab's 4 methods with dispersion agree on the sign, and span 0.05 eV, or 11% of r²SCAN+rVV10's value.", "zero_point_term_to_add_eV": {"r²SCAN+rVV10": -0.05}}], "rate_constants": {"about": "log₁₀ of rates in s⁻¹ over one saddle at one site, by harmonic transition-state theory. Each takes its method's energies, and r²SCAN+rVV10's quantum vibrations of the atoms that the zero-point terms cover, with those under 50 cm⁻¹ raised to that. The spread is that of the methods with dispersion. It isn't the whole error, since tunnelling, other paths, anharmonic motion and the other atoms' entropy are left out. None is given where a barrier is too low for the theory, or from a molecule that the method binds by under 3kT. They haven't been checked against measurements, and aren't rates of growth or etching.", "tables": [{"of": "From the gas over the saddle. It's for a free site and an ideal gas at 1 Torr, and holds while adsorbed molecules mostly desorb again. None is given where they would mostly fill the site.", "rates": [{"celsius": 100, "log10_per_second": {"r²SCAN+rVV10": -6.1, "CCSD(T) on a cluster": -9.1, "HSE06-D3(BJ)": -7.9, "rev-vdW-DF2": -7.4, "RPBE": -15.9, "ωB97M-V": -8.6}, "spread_in_decades": 3.0}, {"celsius": 200, "log10_per_second": {"r²SCAN+rVV10": -4.6, "CCSD(T) on a cluster": -7.0, "HSE06-D3(BJ)": -6.1, "rev-vdW-DF2": -5.7, "RPBE": -12.3, "ωB97M-V": -6.6}, "spread_in_decades": 2.4}, {"celsius": 300, "log10_per_second": {"r²SCAN+rVV10": -3.7, "CCSD(T) on a cluster": -5.6, "HSE06-D3(BJ)": -4.9, "rev-vdW-DF2": -4.6, "RPBE": -10.0, "ωB97M-V": -5.3}, "spread_in_decades": 1.9}, {"celsius": 400, "log10_per_second": {"r²SCAN+rVV10": -3.0, "CCSD(T) on a cluster": -4.7, "HSE06-D3(BJ)": -4.0, "rev-vdW-DF2": -3.7, "RPBE": -8.4, "ωB97M-V": -4.4}, "spread_in_decades": 1.7}]}, {"of": "From the adsorbed complex over the saddle. The molecule can desorb instead, so this doesn't rank gases by how readily they react.", "rates": [{"celsius": 100, "log10_per_second": {"r²SCAN+rVV10": -2.0, "CCSD(T) on a cluster": -4.0, "HSE06-D3(BJ)": -3.2, "rev-vdW-DF2": -2.5, "RPBE": null, "ωB97M-V": -3.5}, "spread_in_decades": 2.0}, {"celsius": 200, "log10_per_second": {"r²SCAN+rVV10": 0.8, "CCSD(T) on a cluster": -0.8, "HSE06-D3(BJ)": -0.2, "rev-vdW-DF2": 0.4, "RPBE": null, "ωB97M-V": -0.4}, "spread_in_decades": 1.6}, {"celsius": 300, "log10_per_second": {"r²SCAN+rVV10": 2.6, "CCSD(T) on a cluster": 1.3, "HSE06-D3(BJ)": 1.8, "rev-vdW-DF2": 2.2, "RPBE": null, "ωB97M-V": 1.6}, "spread_in_decades": 1.3}, {"celsius": 400, "log10_per_second": {"r²SCAN+rVV10": 3.8, "CCSD(T) on a cluster": 2.7, "HSE06-D3(BJ)": 3.1, "rev-vdW-DF2": 3.5, "RPBE": null, "ωB97M-V": 3.0}, "spread_in_decades": 1.1}]}, {"of": "Backwards from the path's end over the saddle. The molecule can desorb instead, so this doesn't rank gases by how readily they react.", "rates": [{"celsius": 100, "log10_per_second": {"r²SCAN+rVV10": 1.4, "CCSD(T) on a cluster": -0.6, "HSE06-D3(BJ)": 0.1, "rev-vdW-DF2": 1.5, "RPBE": null, "ωB97M-V": -0.2}, "spread_in_decades": 2.1}, {"celsius": 200, "log10_per_second": {"r²SCAN+rVV10": 3.5, "CCSD(T) on a cluster": 1.8, "HSE06-D3(BJ)": 2.4, "rev-vdW-DF2": 3.5, "RPBE": null, "ωB97M-V": 2.1}, "spread_in_decades": 1.7}, {"celsius": 300, "log10_per_second": {"r²SCAN+rVV10": 4.8, "CCSD(T) on a cluster": 3.4, "HSE06-D3(BJ)": 3.9, "rev-vdW-DF2": 4.8, "RPBE": null, "ωB97M-V": 3.7}, "spread_in_decades": 1.4}, {"celsius": 400, "log10_per_second": {"r²SCAN+rVV10": 5.7, "CCSD(T) on a cluster": 4.5, "HSE06-D3(BJ)": 5.0, "rev-vdW-DF2": 5.7, "RPBE": null, "ωB97M-V": 4.7}, "spread_in_decades": 1.2}]}]}, "states": {"about": "All of these are r²SCAN+rVV10's, unless a key names another method. An atom's number is its place in the cell, and a bonded neighbour is any atom within about 1.3 times the sum of the covalent radii, which at a saddle can be a mere contact. Energies count from the surface before the step, with any arriving gas far away. An imaginary wavenumber is from DFT's curvature along a direction that the optimiser's model gave, so its size is a lower limit. Stiff vibrations are the harmonic ones above 1300 cm⁻¹, of the atoms around the reacting bonds alone. A slab's gap and edges are those of the whole thin slab at its k-points, surface states and underside included, so they aren't the material's own. Where a molecule has no bound empty level, its LUMO is a state of its box. The dipole is the whole cell's, and is positive where its positive end is on top.", "in_order": [{"state": "the surface before the step", "is": "a minimum", "lengths_Å": {"H100–O112": 1.66, "O99–H100": 0.99, "Si101–O112": 1.66}, "bonded_neighbours_Å": {"O99": "H100 0.99, Si79 1.61", "H100": "O99 0.99", "Si101": "O107 1.62, O92 1.64, O112 1.66, C102 1.83", "O112": "C111 1.44, Si101 1.66"}, "bader_charges_e": {"O99": -1.51, "H100": 0.67, "Si101": 3.24, "O112": -1.41}, "gap_eV": {"r²SCAN+rVV10": 5.59, "HSE06-D3(BJ)": 6.66}, "band_edges_from_the_vacuum_eV": {"r²SCAN+rVV10": {"highest_filled": -7.53, "lowest_empty": -1.94}, "HSE06-D3(BJ)": {"highest_filled": -8.38, "lowest_empty": -1.71}}, "dipole_e_Å": -0.52}, {"state": "the arriving gas", "is": "a molecule of H₂O", "lengths_Å": {"O116–H117": 0.96}, "stiff_vibrations_per_cm": [1642, 3811, 3913], "bonded_neighbours_Å": {"O116": "H117 0.96, H118 0.96", "H117": "O116 0.96"}, "bader_charges_e": {"O116": -1.13, "H117": 0.57}, "homo_lumo_gap_eV": {"r²SCAN+rVV10": 7.22, "HSE06-D3(BJ)": 7.97}}, {"state": "the adsorbed complex", "is": "a minimum off the path, the lowest that was found with the gas whole, which may lie at another site", "energy_eV": -0.55, "lengths_Å": {"O116–H117": 0.97, "O116–H91": 1.66, "H117–O66": 1.98}, "bonded_neighbours_Å": {"O66": "Si57 1.64, Si71 1.65", "H91": "O90 0.99", "O116": "H118 0.96, H117 0.97", "H117": "O116 0.97"}, "bader_charges_e": {"O66": -1.67, "H91": 0.67, "O116": -1.18, "H117": 0.6, "sum over the atoms from the gas": 0.03}, "gap_eV": {"r²SCAN+rVV10": 5.58, "HSE06-D3(BJ)": 6.65}, "dipole_e_Å": -0.5}, {"state": "the path's start", "is": "a minimum", "energy_eV": -0.44, "lengths_Å": {"Si101–O116": 4.36, "H117–O99": 1.84, "H100–O112": 1.75, "O116–H117": 0.97, "O99–H100": 0.98, "Si101–O112": 1.66}}, {"state": "the saddle", "is": "a saddle", "energy_eV": 0.52, "lengths_Å": {"Si101–O116": 1.85, "H117–O99": 1.16, "H100–O112": 1.03, "O116–H117": 1.24, "O99–H100": 1.47, "Si101–O112": 1.82}, "angles_deg": {"H117–O116–Si101": 122, "O112–Si101–O116": 79, "O116–H117–O99": 158, "H100–O99–H117": 76, "O99–H100–O112": 163, "Si101–O112–H100": 118}, "imaginary_wavenumber_per_cm": 368, "bonded_neighbours_Å": {"O99": "H117 1.16, Si79 1.60", "H100": "O112 1.03", "Si101": "O92 1.67, O107 1.68, O112 1.82, O116 1.85, C102 1.86", "O112": "H100 1.03, C111 1.45, Si101 1.82", "O116": "H118 0.97, H117 1.24, Si101 1.85", "H117": "O99 1.16, O116 1.24"}, "bader_charges_e": {"O99": -1.53, "H100": 0.67, "Si101": 3.25, "O112": -1.33, "O116": -1.38, "H117": 0.66}, "gap_eV": {"r²SCAN+rVV10": 4.65, "HSE06-D3(BJ)": 5.69}, "dipole_e_Å": -0.32}, {"state": "the path's end", "is": "a minimum", "energy_eV": -0.27, "lengths_Å": {"Si101–O116": 1.65, "H117–O99": 0.99, "H100–O112": 0.97, "O116–H117": 1.62, "O99–H100": 1.9, "Si101–O112": 3.69}, "bonded_neighbours_Å": {"O99": "H117 0.99, Si79 1.60", "H100": "O112 0.97", "Si101": "O107 1.63, O92 1.65, O116 1.65, C102 1.83", "O112": "H100 0.97, C111 1.42", "O116": "H118 0.97, Si101 1.65", "H117": "O99 0.99"}, "bader_charges_e": {"O99": -1.51, "H100": 0.6, "Si101": 3.24, "O112": -1.16, "O116": -1.47, "H117": 0.67}, "gap_eV": {"r²SCAN+rVV10": 4.4, "HSE06-D3(BJ)": 5.55}, "dipole_e_Å": -0.52}, {"state": "the surface after the step", "is": "a minimum", "lengths_Å": {"Si101–O116": 1.64, "H117–O99": 0.98, "O116–H117": 1.7}, "stiff_vibrations_per_cm": [1450, 1452, 3035, 3109, 3116, 3441, 3574], "bonded_neighbours_Å": {"O99": "H117 0.98, Si79 1.59", "Si101": "O107 1.62, O116 1.64, O92 1.64, C102 1.84", "O116": "H118 0.97, Si101 1.64", "H117": "O99 0.98"}, "bader_charges_e": {"O99": -1.51, "Si101": 3.24, "O116": -1.48, "H117": 0.67}, "gap_eV": {"r²SCAN+rVV10": 5.6, "HSE06-D3(BJ)": 6.67}, "band_edges_from_the_vacuum_eV": {"r²SCAN+rVV10": {"highest_filled": -7.25, "lowest_empty": -1.65}, "HSE06-D3(BJ)": {"highest_filled": -8.1, "lowest_empty": -1.44}}, "dipole_e_Å": -0.29}, {"state": "the leaving gas", "is": "a molecule of CH₄O", "lengths_Å": {"H100–O112": 0.96}, "stiff_vibrations_per_cm": [1376, 1475, 1495, 1508, 2989, 3037, 3113, 3832], "bonded_neighbours_Å": {"H100": "O112 0.96", "O112": "H100 0.96, C111 1.42"}, "bader_charges_e": {"H100": 0.56, "O112": -1.11}, "homo_lumo_gap_eV": {"r²SCAN+rVV10": 6.43, "HSE06-D3(BJ)": 7.07}}]}, "structures": {"about": "Positions in Å of the reacting groups and the atoms that hold them, with the vacuum along +z. The slab is periodic in its plane, so two bonded atoms may be printed a cell apart. The minima and saddles are r²SCAN+rVV10's.", "the path's start": "Si79 11.26 6.46 14.87; O92 11.17 1.01 15.81; O99 11.40 5.14 15.80; H100 11.97 4.37 15.58; Si101 12.55 1.58 16.45; C102 12.26 1.99 18.22; O107 13.77 0.53 16.24; C111 14.31 3.39 15.61; O112 12.95 2.92 15.57; H113 14.32 4.45 15.36; H114 14.91 2.84 14.88; H115 14.75 3.26 16.60; O116 9.47 4.41 17.67; H117 10.26 4.54 17.12; H118 9.15 3.52 17.46", "the saddle": "Si79 11.24 6.54 14.90; O92 11.21 0.77 15.78; O99 11.47 5.31 15.89; H100 12.48 4.24 15.92; Si101 11.97 1.95 16.69; C102 11.51 2.01 18.49; O107 13.46 1.17 16.74; C111 14.38 3.43 15.84; O112 12.95 3.33 16.02; H113 14.57 4.45 15.49; H114 14.69 2.71 15.09; H115 14.88 3.24 16.78; O116 10.63 3.13 16.21; H117 10.86 4.34 16.04; H118 9.73 2.89 16.47", "the path's end": "Si79 11.23 6.65 14.93; O92 11.23 0.71 15.75; O99 11.45 5.56 16.08; H100 12.86 5.22 17.30; Si101 11.86 2.05 16.47; C102 12.52 1.61 18.12; O107 12.96 2.73 15.49; C111 14.71 5.69 17.04; O112 13.70 4.98 17.73; H113 14.61 6.78 17.17; H114 14.70 5.48 15.96; H115 15.67 5.38 17.44; O116 10.63 3.15 16.52; H117 11.02 4.67 16.13; H118 9.70 2.87 16.53"}, "run_times": ["search for the lowest product with the learned potential PET-MAD and D3(BJ), 2 runs (118 to 121 atoms): 613 to 1,042 s each on 16 vCPUs (AMD EPYC).", "first guesses at the step's saddles with the learned potential PET-MAD and D3(BJ), 2 runs (118 to 121 atoms): 308 to 550 s each on 16 vCPUs (AMD EPYC, Intel Xeon).", "relaxations with a learned potential, and not DFT, 3 runs (112 to 118 atoms): 37 to 66 s each on one shared H100.", "checks of the proposed structures with the learned potential PET-MAD and D3(BJ), 3 runs (118 to 121 atoms): 79 to 337 s each on 8 vCPUs (AMD EPYC).", "r²SCAN+rVV10 relaxation in our DFT code, with the learned potential PET-MAD choosing the steps, 15 runs (101 to 118 atoms): 37 to 239 s each on 16 vCPUs (AMD EPYC, Intel Xeon).", "r²SCAN+rVV10 single point in our DFT code, with a search for lower electronic states, 18 runs (101 to 118 atoms): 40 to 148 s each on 16 vCPUs (AMD EPYC, AMD EPYC 9755, Intel Xeon, Intel Xeon 6975P-C).", "r²SCAN+rVV10 relaxation of a molecule in our DFT code, with the learned potential PET-MAD choosing the steps, 4 runs (3 to 20 atoms): 12 to 53 s each on 8 vCPUs (AMD EPYC, Intel Xeon).", "r²SCAN+rVV10 single point of a molecule in our DFT code, with a search for lower electronic states, 4 runs (3 to 20 atoms): 15 to 52 s each on 8 vCPUs (AMD EPYC).", "search for the step's paths with the learned potential PET-MAD and D3(BJ) (118 atoms): 4,591 s on 16 vCPUs (AMD EPYC).", "searches for saddles and their ends with a learned potential, and not DFT, 3 runs (118 atoms): 30 to 91 s each on one shared H100.", "turning groups about their bonds, with no energies: 3 s on 4 vCPUs (AMD EPYC).", "r²SCAN+rVV10 search for saddles and their ends in our DFT code, with the learned potential PET-MAD choosing the steps (118 atoms): 1,282 s on 16 vCPUs (Intel Xeon).", "rev-vdW-DF2 single point in our DFT code, with a search for lower electronic states, 2 runs (112 to 115 atoms): 33 to 76 s each on 16 vCPUs (AMD EPYC).", "RPBE single point in our DFT code, with a search for lower electronic states, 2 runs (112 to 115 atoms): 47 to 58 s each on 16 vCPUs (Intel Xeon).", "HSE06-D3(BJ) single point in our DFT code, with a search for lower electronic states, 2 runs (112 to 115 atoms): 18 to 28 s each on one H100.", "ωB97M-V single point in our DFT code, with a search for lower electronic states, 2 runs (112 to 115 atoms): 36 to 39 s each on one H100.", "rev-vdW-DF2 single point of a molecule in our DFT code, with a search for lower electronic states, 2 runs (3 to 6 atoms): 11 to 23 s each on 8 vCPUs (AMD EPYC, Intel Xeon).", "RPBE single point of a molecule in our DFT code, with a search for lower electronic states, 2 runs (3 to 6 atoms): 6 to 14 s each on 8 vCPUs (AMD EPYC, Intel Xeon).", "HSE06-D3(BJ) single point of a molecule in our DFT code, with a search for lower electronic states, 2 runs (3 to 6 atoms): 12 to 24 s each on 8 vCPUs (AMD EPYC, Intel Xeon).", "ωB97M-V single point of a molecule in our DFT code, with a search for lower electronic states, 2 runs (3 to 6 atoms): 34 to 50 s each on 8 vCPUs (AMD EPYC).", "rev-vdW-DF2 single points on 4 structures in our DFT code, with a search for lower electronic states (118 atoms): 176 s on 16 vCPUs (AMD EPYC).", "RPBE single points on 4 structures in our DFT code, with a search for lower electronic states (118 atoms): 122 s on 16 vCPUs (AMD EPYC).", "HSE06-D3(BJ) single points on 4 structures in our DFT code, with a search for lower electronic states (118 atoms): 98 s on one H100.", "ωB97M-V single points on 4 structures in our DFT code, with a search for lower electronic states (118 atoms): 97 s on one H100.", "r²SCAN+rVV10 force constants by finite differences in our DFT code, 5 runs (112 to 118 atoms): 724 to 1,208 s each on 16 vCPUs (AMD EPYC).", "r²SCAN+rVV10 force constants by finite differences in our DFT code, 2 runs (3 to 6 atoms): 35 to 142 s each on 8 vCPUs (AMD EPYC, Intel Xeon).", "single points of a molecule or a capped cluster in HSE06-D3(BJ), ωB97M-V, r²SCAN+rVV10, in a triple-zeta basis, in our DFT code, 7 runs (3 to 23 atoms): 4 to 28 s each on 8 vCPUs (AMD EPYC, Intel Xeon).", "CCSD(T) of a molecule or a capped cluster in a triple-zeta basis, with MP2 in a quadruple-zeta one, in our DFT code, 5 runs (17 to 23 atoms): 42 to 453 s each on 16 vCPUs (AMD EPYC, Intel Xeon).", "CCSD(T) of a molecule or a capped cluster in a triple-zeta basis, with MP2 in a quadruple-zeta one, in our DFT code, 2 runs (3 to 6 atoms): 4 to 11 s each on 8 vCPUs (AMD EPYC)."]}